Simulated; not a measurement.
{"formula": "CaZrSi2O7", "space_group": "C2", "property": "large polarons", "method": {"name": "r²SCAN, by Fröhlich's model and Feynman's solution of it, from the band masses, the Born charges and the vibrations at Γ", "program": "dft", "known_error": "In our tests on six simple semiconductors and halides, the electrons' coupling lay within 20% of the value that follows from measurements in five (listed by Devreese, arXiv:cond-mat/0004497) and was half of it in CuCl (whose measured phonon we took from memory), and holes, edges of d or f bands and compounds of Pb, Bi or Po weren't tested."}, "notes": ["Masses are in electron masses, at the polar phonons' energy from each band edge, and α is the Fröhlich coupling. The model leaves out short-range forces, which can trap a carrier whatever its α.", "Here k is in the reciprocal vectors of the cell that is given.", "The remaining notes are on the crystal's structure and ground state.", "The gap in r²SCAN is typically 20 to 30% too narrow, by our tests."], "caution": "Some of these results are doubtful; see the notes after them.", "values": {"electron_frohlich_coupling": null, "electron_polaron_binding_meV": null, "electron_polaron_mass_m_e": null, "hole_frohlich_coupling": null, "hole_polaron_binding_meV": null, "hole_polaron_mass_m_e": null, "mean_longitudinal_polar_phonon_meV": 70}, "structure": {"cell": {"a": 6.855, "b": 8.675, "c": 4.69, "beta": 101.52}, "sites": [["Ca", "2a", 0, 0, 0], ["Zr", "2a", 0, 0.6084, 0], ["Si", "4c", 0.2132, 0.2858, 0.4186], ["O", "2b", 0, 0.2338, 0.5], ["O", "4c", 0.1247, 0.7929, 0.2802], ["O", "4c", 0.1909, 0.4469, 0.2366], ["O", "4c", 0.235, 0.6464, 0.7872]], "relaxed_in": "r²SCAN", "starting_structure": "a measured one from the Crystallography Open Database"}, "ground_state": {"method": "r²SCAN", "program": "dft", "energy_above_hull_meV_per_atom": 9, "magnetic_order": "none"}, "notes_on_the_results": {"notes": ["ε∞ is 3.17 and ε₀ is 11.1, and 1/ε∞ − 1/ε₀, as a mean over directions, is 0.223. The longitudinal polar modes that screen most lie between 33 and 135 meV. One mean stands for them only roughly.", "Electrons, at the zone-boundary point k = (0, 1, 0): the conductivity mass is 2.8, and α uses ⟨√m⟩² = 2.9. Summed over the polar modes, α is 5.68, and with a mean phonon of 70 meV the length √(ħ/2mω) is 4.3 Å. The polaron is bound by 438 meV, and its mass is 18. The polaron's binding and mass are unsure, since so strongly coupled a carrier may well trap itself and hop, which a large polaron's model doesn't describe. None of these numbers for the electrons counts as a value, since in r²SCAN another valley at Γ, or a flat stretch of the band, lies within 0.05 eV of their edge, and the model leaves that out.", "Holes, at Γ: the conductivity mass is 3.2, and α uses ⟨√m⟩² = 3.8. Summed over the polar modes, α is 6.23, and with a mean phonon of 71 meV the length √(ħ/2mω) is 3.7 Å. The polaron is bound by 502 meV, and its mass is 100. With the band's anisotropy, the coupling is taken to add to the polaron's mass as α = 8.03 would in a round band. By direction and band, the masses run from about 1.5 to 7.8 or more, so one mass stands for them only roughly. The polaron's binding and mass are unsure, since so strongly coupled a carrier may well trap itself and hop, which a large polaron's model doesn't describe. None of these numbers for the holes counts as a value, since in r²SCAN another valley at the zone-boundary point k = (0, 0, 0.5), or a flat stretch of the band, lies within 0.05 eV of their edge, and the model leaves that out."]}, "run_times": {"this_property": ["r²SCAN DFPT Γ-point phonons, permittivity and Born charges with their ground state (11 atoms, 75 k-points, 75-point k-mesh for the density and further k-points of its own for the field's response): 24 s on 16 vCPUs (AMD EPYC).", "r²SCAN single point with band energies, 7 runs (11 atoms, 75 k-points): from 10 s (bands at 5 k-points) to 47 s (bands at 105 k-points) on 4 vCPUs (Intel Xeon), summing to 2.5 min.", "Together these used 17 vCPU-minutes."]}}